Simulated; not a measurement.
{"formula": "Zr5ZnSn3", "space_group": "P6_3/mcm", "property": "electric field gradients and quadrupole couplings", "method": {"name": "r²SCAN", "program": "dft", "known_error": "In our tests on 74 crystals, 83 quadrupole couplings of various elements lay typically 10% from the measured ones, and within 25% four times in five, though small ones can be far off."}, "notes": ["Spin–orbit coupling is left out, which can move the gradients at and beside Sn. In our tests it moved some heavy elements' by next to nothing, and Bi's in Bi₂Se₃ by over half."], "caution": "Some of these results are doubtful; see the notes after them.", "structure": {"cell": {"a": 8.674, "c": 5.889}, "sites": [["Zr", "4d", "1/3", "2/3", 0], ["Zr", "6g", 0.2663, 0, 0.25], ["Zn", "2b", 0, 0, 0], ["Sn", "6g", 0.6148, 0, 0.25]], "relaxed_in": "r²SCAN", "starting_structure": "a calculated one from the Materials Project"}, "values": {"sites": null}, "ground_state": {"method": "r²SCAN", "program": "dft", "energy_above_hull_meV_per_atom": 0, "magnetic_order": "none"}, "notes_on_the_results": {"notes": ["The gradients are for atoms at rest. Vzz is the tensor's principal value of largest size, in 10²¹ V/m², and η its asymmetry. C_Q is the size of eQVzz/h, for ⁶⁷Zn, which has spin 5/2 and Q = +122 mb (Stone, IAEA, INDC(NDS)-0833, 2021). A site's number counts its element's sites in the structure's order. None is given as a value, since a gradient at Zn didn't settle.", "The gradient at Zn didn't settle, since its Vzz of about −0.23 changes by 0.11 on a coarser mesh of k-points.", "Vzz at other sites: Zr1 +0.22, Zr2 −0.63, Sn −7.94 (with η = 0.96, so of unsure sign). Vzz at Zr1 is unsure, since it changes much with the k-points.", "At another element's site that isn't called unsure, a coarser mesh of k-points may change the gradient by up to a quarter, or by 0.04 × 10²¹ V/m² where it is small."]}, "run_times": {"this_property": ["r²SCAN single point with electric field gradients, 2 runs (18 atoms): 13 s (324 k-points) and 22 s (704 k-points) on 16 vCPUs."]}}